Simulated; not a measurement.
{"series": "Cl on O in MgZnO₂", "what_changes": "the dopant's concentration, and with it the shape of its ordered array", "about": "These values are gathered from the members' own records, and the series may have further members that aren't given here. A pair of members is compared in the methods that have both. The methods disagree on it if two put it in opposite orders, each by more than any stated margin, and it's otherwise too close to tell if one is within that margin. Signs are counted likewise. A percentage is null where the mean size is within the margin. Agreement between methods doesn't show that they're right.", "quantities": [{"quantity": "free electrons for each dopant, with holes negative", "methods_and_checks": ["Plane-wave PAW calculations in VASP 6.6.1 (our patched build) of ordered supercells with the undoped lattice, on r²SCAN's structures (with rVV10 in a layered host), with no spin–orbit coupling. Our own script unfolds their bands onto the host's."], "members": [{"member": "1.56% of the O sites (6.6×10²⁰ cm⁻³)", "note": "It takes the site O 2a, beside 2 Mg and 2 Zn. Another site or form lies close, and the other methods might prefer it.", "r²SCAN": 1.0, "TASK": 1.0, "LAK": 1.0}, {"member": "3.12% of the O sites (1.3×10²¹ cm⁻³)", "note": "It takes the site O 2a, beside 2 Mg and 2 Zn. Another site or form lies close, and the other methods might prefer it.", "HSE06": 1.0, "r²SCAN": 1.0, "TASK": 1.0, "LAK": 1.0}, {"member": "6.25% of the O sites (2.6×10²¹ cm⁻³)", "note": "It takes the site O 2a, beside 2 Mg and 2 Zn. Another site or form lies close, and the other methods might prefer it.", "HSE06": 1.0, "r²SCAN": 1.0, "TASK": 1.0, "LAK": 1.0}], "agreement": {"margin": 0.15, "all methods": {"on_each_member's_sign": {"agree": 3, "disagree": 0}, "on_each_pair's_order": {"agree": 0, "disagree": 0, "too_close_to_tell": 3}}, "TASK against r²SCAN": {"on_each_member's_sign": {"agree": 3, "disagree": 0}, "on_each_pair's_order": {"agree": 0, "disagree": 0, "too_close_to_tell": 3}, "mean_difference": 0.0, "mean_absolute_difference_as_percent_of_the_mean_size": 0.0, "mean_absolute_difference_in_changes_between_members_as_percent_of_their_mean_size": null}, "LAK against r²SCAN": {"on_each_member's_sign": {"agree": 3, "disagree": 0}, "on_each_pair's_order": {"agree": 0, "disagree": 0, "too_close_to_tell": 3}, "mean_difference": 0.0, "mean_absolute_difference_as_percent_of_the_mean_size": 0.0, "mean_absolute_difference_in_changes_between_members_as_percent_of_their_mean_size": null}, "HSE06 against r²SCAN": {"on_each_member's_sign": {"agree": 2, "disagree": 0}, "on_each_pair's_order": {"agree": 0, "disagree": 0, "too_close_to_tell": 1}, "mean_difference": 0.0, "mean_absolute_difference_as_percent_of_the_mean_size": 0.0, "mean_absolute_difference_in_changes_between_members_as_percent_of_their_mean_size": null}}}, {"quantity": "the change in the gap between the host's band edges, at the undoped lattice, in eV", "methods_and_checks": ["Plane-wave PAW calculations in VASP 6.6.1 (our patched build) of ordered supercells with the undoped lattice, on r²SCAN's structures (with rVV10 in a layered host), with no spin–orbit coupling. Our own script unfolds their bands onto the host's. None of these functionals has the carriers' dynamical screening, which narrows a real doped crystal's gap, and only the hybrid has part of their exchange. The gap's narrowing by carriers missed our check: for Si in β-Ga₂O₃ and Zn in GaAs, HSE06 gave only about 12% of that inferred from measurements, and the meta-GGAs about 5%. For 11 isovalent dopants in tetrahedral hosts and In₂O₃, HSE06's change of gap, with the lattice free, always had the measured sign, and a median error of 0.02 eV, or 18% (15 to 34% in the meta-GGAs). It missed our check on the differences between one host's dopants. The array's shape matters. For 147 dopants in two shapes of cell, scaled to one concentration, r²SCAN's change of gap differed by a median of 0.012 eV (28% of it), and for one in ten by over 0.04 eV, or more than its own size. The edges are the host's own, at Γ and at Γ, and each is the mean of any states that the dopant splits, at one k-point of the cell. Its own states, a split-off one or another valley may lie further into the gap."], "members": [{"member": "1.56% of the O sites (6.6×10²⁰ cm⁻³)", "note": "It takes the site O 2a, beside 2 Mg and 2 Zn. Another site or form lies close, and the other methods might prefer it.", "r²SCAN": 0.025, "TASK": -0.027, "LAK": 0.034}, {"member": "3.12% of the O sites (1.3×10²¹ cm⁻³)", "note": "It takes the site O 2a, beside 2 Mg and 2 Zn. Another site or form lies close, and the other methods might prefer it.", "HSE06": -0.075, "r²SCAN": 0.054, "TASK": -0.014, "LAK": 0.072}, {"member": "6.25% of the O sites (2.6×10²¹ cm⁻³)", "note": "It takes the site O 2a, beside 2 Mg and 2 Zn. Another site or form lies close, and the other methods might prefer it.", "HSE06": -0.086, "r²SCAN": 0.15, "TASK": 0.032, "LAK": 0.184}], "agreement": {"margin": 0.01, "all methods": {"on_each_member's_sign": {"agree": 0, "disagree": 3}, "on_each_pair's_order": {"agree": 2, "disagree": 1}}, "TASK against r²SCAN": {"on_each_member's_sign": {"agree": 1, "disagree": 2}, "on_each_pair's_order": {"agree": 3, "disagree": 0}, "mean_difference": -0.0793, "mean_absolute_difference_as_percent_of_the_mean_size": 103.9, "mean_absolute_difference_in_changes_between_members_as_percent_of_their_mean_size": 52.8}, "LAK against r²SCAN": {"on_each_member's_sign": {"agree": 3, "disagree": 0}, "on_each_pair's_order": {"agree": 3, "disagree": 0}, "mean_difference": 0.0203, "mean_absolute_difference_as_percent_of_the_mean_size": 26.6, "mean_absolute_difference_in_changes_between_members_as_percent_of_their_mean_size": 20.0}, "HSE06 against r²SCAN": {"on_each_member's_sign": {"agree": 0, "disagree": 2}, "on_each_pair's_order": {"agree": 0, "disagree": 1}, "mean_difference": -0.182, "mean_absolute_difference_as_percent_of_the_mean_size": 178.9, "mean_absolute_difference_in_changes_between_members_as_percent_of_their_mean_size": 111.5}}}, {"quantity": "the change in the gap once the lattice is free, in eV", "methods_and_checks": ["Plane-wave PAW calculations in VASP 6.6.1 (our patched build) of ordered supercells with the undoped lattice, on r²SCAN's structures (with rVV10 in a layered host), with no spin–orbit coupling. Our own script unfolds their bands onto the host's. None of these functionals has the carriers' dynamical screening, which narrows a real doped crystal's gap, and only the hybrid has part of their exchange. The gap's narrowing by carriers missed our check: for Si in β-Ga₂O₃ and Zn in GaAs, HSE06 gave only about 12% of that inferred from measurements, and the meta-GGAs about 5%. For 11 isovalent dopants in tetrahedral hosts and In₂O₃, HSE06's change of gap, with the lattice free, always had the measured sign, and a median error of 0.02 eV, or 18% (15 to 34% in the meta-GGAs). It missed our check on the differences between one host's dopants. The array's shape matters. For 147 dopants in two shapes of cell, scaled to one concentration, r²SCAN's change of gap differed by a median of 0.012 eV (28% of it), and for one in ten by over 0.04 eV, or more than its own size. The edges are the host's own, at Γ and at Γ, and each is the mean of any states that the dopant splits, at one k-point of the cell. Its own states, a split-off one or another valley may lie further into the gap. To that is added the undoped host's change of gap, in r²SCAN, under the strain that would free the doped cell."], "members": [{"member": "1.56% of the O sites (6.6×10²⁰ cm⁻³)", "note": "It takes the site O 2a, beside 2 Mg and 2 Zn. Another site or form lies close, and the other methods might prefer it.", "r²SCAN": -0.011, "TASK": -0.063, "LAK": -0.002}, {"member": "3.12% of the O sites (1.3×10²¹ cm⁻³)", "note": "It takes the site O 2a, beside 2 Mg and 2 Zn. Another site or form lies close, and the other methods might prefer it.", "HSE06": -0.149, "r²SCAN": -0.02, "TASK": -0.087, "LAK": -0.001}, {"member": "6.25% of the O sites (2.6×10²¹ cm⁻³)", "note": "It takes the site O 2a, beside 2 Mg and 2 Zn. Another site or form lies close, and the other methods might prefer it.", "HSE06": -0.235, "r²SCAN": 0.002, "TASK": -0.117, "LAK": 0.035}], "agreement": {"margin": 0.01, "all methods": {"on_each_member's_sign": {"agree": 0, "disagree": 1, "too_close_to_tell": 2}, "on_each_pair's_order": {"agree": 0, "disagree": 2, "too_close_to_tell": 1}}, "TASK against r²SCAN": {"on_each_member's_sign": {"agree": 2, "disagree": 0, "too_close_to_tell": 1}, "on_each_pair's_order": {"agree": 0, "disagree": 2, "too_close_to_tell": 1}, "mean_difference": -0.0793, "mean_absolute_difference_as_percent_of_the_mean_size": 721.2, "mean_absolute_difference_in_changes_between_members_as_percent_of_their_mean_size": 304.5}, "LAK against r²SCAN": {"on_each_member's_sign": {"agree": 0, "disagree": 0, "too_close_to_tell": 3}, "on_each_pair's_order": {"agree": 2, "disagree": 0, "too_close_to_tell": 1}, "mean_difference": 0.0203, "mean_absolute_difference_as_percent_of_the_mean_size": 184.8, "mean_absolute_difference_in_changes_between_members_as_percent_of_their_mean_size": 109.1}, "HSE06 against r²SCAN": {"on_each_member's_sign": {"agree": 1, "disagree": 0, "too_close_to_tell": 1}, "on_each_pair's_order": {"agree": 0, "disagree": 1}, "mean_difference": -0.183, "mean_absolute_difference_as_percent_of_the_mean_size": 1663.6, "mean_absolute_difference_in_changes_between_members_as_percent_of_their_mean_size": 490.9}}}, {"quantity": "the Fermi level's depth into the conduction band, in eV", "methods_and_checks": ["Plane-wave PAW calculations in VASP 6.6.1 (our patched build) of ordered supercells with the undoped lattice, on r²SCAN's structures (with rVV10 in a layered host), with no spin–orbit coupling. Our own script unfolds their bands onto the host's. The rise of the absorption edge, or of the Fermi level over the valence edge, missed our check: for 10 donors in oxides and GaN, HSE06's was always above the measured one, by a median of 0.24 eV, or 82%, and the meta-GGAs' by 0.23 to 0.29 eV. It had the right order in 39 of the 41 pairs of one lab's samples that differ by over 0.05 eV. Between two shapes of cell, for 120 donors and acceptors in r²SCAN, the dopant's effect on the Fermi level differed by a median of 0.006 eV (2% of its depth), and for one in ten by over 0.04 eV (9%). Its effect on the mass differed by under 4% of the mass for nine in ten."], "members": [{"member": "1.56% of the O sites (6.6×10²⁰ cm⁻³)", "note": "It takes the site O 2a, beside 2 Mg and 2 Zn. Another site or form lies close, and the other methods might prefer it.", "r²SCAN": 0.743, "TASK": 0.679, "LAK": 0.73}, {"member": "3.12% of the O sites (1.3×10²¹ cm⁻³)", "note": "It takes the site O 2a, beside 2 Mg and 2 Zn. Another site or form lies close, and the other methods might prefer it.", "HSE06": 1.119, "r²SCAN": 1.074, "TASK": 1.002, "LAK": 1.06}, {"member": "6.25% of the O sites (2.6×10²¹ cm⁻³)", "note": "It takes the site O 2a, beside 2 Mg and 2 Zn. Another site or form lies close, and the other methods might prefer it.", "HSE06": 1.657, "r²SCAN": 1.536, "TASK": 1.463, "LAK": 1.522}], "agreement": {"margin": 0.03, "all methods": {"on_each_member's_sign": {"agree": 3, "disagree": 0}, "on_each_pair's_order": {"agree": 3, "disagree": 0}}, "TASK against r²SCAN": {"on_each_member's_sign": {"agree": 3, "disagree": 0}, "on_each_pair's_order": {"agree": 3, "disagree": 0}, "mean_difference": -0.0697, "mean_absolute_difference_as_percent_of_the_mean_size": 6.2, "mean_absolute_difference_in_changes_between_members_as_percent_of_their_mean_size": 1.1}, "LAK against r²SCAN": {"on_each_member's_sign": {"agree": 3, "disagree": 0}, "on_each_pair's_order": {"agree": 3, "disagree": 0}, "mean_difference": -0.0137, "mean_absolute_difference_as_percent_of_the_mean_size": 1.2, "mean_absolute_difference_in_changes_between_members_as_percent_of_their_mean_size": 0.1}, "HSE06 against r²SCAN": {"on_each_member's_sign": {"agree": 2, "disagree": 0}, "on_each_pair's_order": {"agree": 1, "disagree": 0}, "mean_difference": 0.083, "mean_absolute_difference_as_percent_of_the_mean_size": 6.4, "mean_absolute_difference_in_changes_between_members_as_percent_of_their_mean_size": 16.5}}}, {"quantity": "the electrons' optical mass, in free electron masses", "methods_and_checks": ["Plane-wave PAW calculations in VASP 6.6.1 (our patched build) of ordered supercells with the undoped lattice, on r²SCAN's structures (with rVV10 in a layered host), with no spin–orbit coupling. Our own script unfolds their bands onto the host's. The masses missed our check against measured plasma energies: for 10 pairs of host and dopant, HSE06's median error was 32%, and the meta-GGAs' 19 to 34%. In HSE06, Mo in In₂O₃ got no mass, and counts as a miss. P in Ge was within 1%, Sn in In₂O₃ about 10% too light, C in GaAs 45% too heavy, and Nb in SrTiO₃ 65% too light. Two labs' masses for Al in ZnO themselves differ by a factor of 1.8. Between two shapes of cell, for 120 donors and acceptors in r²SCAN, the dopant's effect on the Fermi level differed by a median of 0.006 eV (2% of its depth), and for one in ten by over 0.04 eV (9%). Its effect on the mass differed by under 4% of the mass for nine in ten."], "members": [{"member": "1.56% of the O sites (6.6×10²⁰ cm⁻³)", "note": "It takes the site O 2a, beside 2 Mg and 2 Zn. Another site or form lies close, and the other methods might prefer it.", "r²SCAN": 0.442, "TASK": 0.462, "LAK": 0.444}, {"member": "3.12% of the O sites (1.3×10²¹ cm⁻³)", "note": "It takes the site O 2a, beside 2 Mg and 2 Zn. Another site or form lies close, and the other methods might prefer it.", "HSE06": 0.48, "r²SCAN": 0.511, "TASK": 0.521, "LAK": 0.511}, {"member": "6.25% of the O sites (2.6×10²¹ cm⁻³)", "note": "It takes the site O 2a, beside 2 Mg and 2 Zn. Another site or form lies close, and the other methods might prefer it.", "HSE06": 0.55, "r²SCAN": 0.603, "TASK": 0.599, "LAK": 0.598}], "agreement": {"margin": 0.04, "all methods": {"on_each_member's_sign": {"agree": 3, "disagree": 0}, "on_each_pair's_order": {"agree": 3, "disagree": 0}}, "TASK against r²SCAN": {"on_each_member's_sign": {"agree": 3, "disagree": 0}, "on_each_pair's_order": {"agree": 3, "disagree": 0}, "mean_difference": 0.00867, "mean_absolute_difference_as_percent_of_the_mean_size": 2.2, "mean_absolute_difference_in_changes_between_members_as_percent_of_their_mean_size": 14.9}, "LAK against r²SCAN": {"on_each_member's_sign": {"agree": 3, "disagree": 0}, "on_each_pair's_order": {"agree": 3, "disagree": 0}, "mean_difference": -0.001, "mean_absolute_difference_as_percent_of_the_mean_size": 0.4, "mean_absolute_difference_in_changes_between_members_as_percent_of_their_mean_size": 4.3}, "HSE06 against r²SCAN": {"on_each_member's_sign": {"agree": 2, "disagree": 0}, "on_each_pair's_order": {"agree": 1, "disagree": 0}, "mean_difference": -0.042, "mean_absolute_difference_as_percent_of_the_mean_size": 7.5, "mean_absolute_difference_in_changes_between_members_as_percent_of_their_mean_size": 23.9}}}, {"quantity": "the electrons' optical mass over that of the undoped host's rigid bands with as many, less one, in %", "methods_and_checks": ["Plane-wave PAW calculations in VASP 6.6.1 (our patched build) of ordered supercells with the undoped lattice, on r²SCAN's structures (with rVV10 in a layered host), with no spin–orbit coupling. Our own script unfolds their bands onto the host's. Between two shapes of cell, for 120 donors and acceptors in r²SCAN, the dopant's effect on the Fermi level differed by a median of 0.006 eV (2% of its depth), and for one in ten by over 0.04 eV (9%). Its effect on the mass differed by under 4% of the mass for nine in ten."], "members": [{"member": "1.56% of the O sites (6.6×10²⁰ cm⁻³)", "note": "It takes the site O 2a, beside 2 Mg and 2 Zn. Another site or form lies close, and the other methods might prefer it.", "r²SCAN": 1.0, "TASK": 1.0, "LAK": 1.0}, {"member": "3.12% of the O sites (1.3×10²¹ cm⁻³)", "note": "It takes the site O 2a, beside 2 Mg and 2 Zn. Another site or form lies close, and the other methods might prefer it.", "HSE06": -2.0, "r²SCAN": 1.0, "TASK": 1.0, "LAK": 1.0}, {"member": "6.25% of the O sites (2.6×10²¹ cm⁻³)", "note": "It takes the site O 2a, beside 2 Mg and 2 Zn. Another site or form lies close, and the other methods might prefer it.", "HSE06": -4.0, "r²SCAN": 0.0, "TASK": 0.0, "LAK": 0.0}], "agreement": {"margin": 8.0, "all methods": {"on_each_member's_sign": {"agree": 0, "disagree": 0, "too_close_to_tell": 3}, "on_each_pair's_order": {"agree": 0, "disagree": 0, "too_close_to_tell": 3}}, "TASK against r²SCAN": {"on_each_member's_sign": {"agree": 0, "disagree": 0, "too_close_to_tell": 3}, "on_each_pair's_order": {"agree": 0, "disagree": 0, "too_close_to_tell": 3}, "mean_difference": 0.0, "mean_absolute_difference_as_percent_of_the_mean_size": null, "mean_absolute_difference_in_changes_between_members_as_percent_of_their_mean_size": null}, "LAK against r²SCAN": {"on_each_member's_sign": {"agree": 0, "disagree": 0, "too_close_to_tell": 3}, "on_each_pair's_order": {"agree": 0, "disagree": 0, "too_close_to_tell": 3}, "mean_difference": 0.0, "mean_absolute_difference_as_percent_of_the_mean_size": null, "mean_absolute_difference_in_changes_between_members_as_percent_of_their_mean_size": null}, "HSE06 against r²SCAN": {"on_each_member's_sign": {"agree": 0, "disagree": 0, "too_close_to_tell": 2}, "on_each_pair's_order": {"agree": 0, "disagree": 0, "too_close_to_tell": 1}, "mean_difference": -3.5, "mean_absolute_difference_as_percent_of_the_mean_size": null, "mean_absolute_difference_in_changes_between_members_as_percent_of_their_mean_size": null}}}, {"quantity": "the rise of the vertical absorption edge with electrons, at the undoped lattice, in eV", "methods_and_checks": ["Plane-wave PAW calculations in VASP 6.6.1 (our patched build) of ordered supercells with the undoped lattice, on r²SCAN's structures (with rVV10 in a layered host), with no spin–orbit coupling. Our own script unfolds their bands onto the host's. None of these functionals has the carriers' dynamical screening, which narrows a real doped crystal's gap, and only the hybrid has part of their exchange. The rise of the absorption edge, or of the Fermi level over the valence edge, missed our check: for 10 donors in oxides and GaN, HSE06's was always above the measured one, by a median of 0.24 eV, or 82%, and the meta-GGAs' by 0.23 to 0.29 eV. It had the right order in 39 of the 41 pairs of one lab's samples that differ by over 0.05 eV."], "members": [{"member": "1.56% of the O sites (6.6×10²⁰ cm⁻³)", "note": "It takes the site O 2a, beside 2 Mg and 2 Zn. Another site or form lies close, and the other methods might prefer it.", "r²SCAN": 0.772, "TASK": 0.656, "LAK": 0.767}, {"member": "3.12% of the O sites (1.3×10²¹ cm⁻³)", "note": "It takes the site O 2a, beside 2 Mg and 2 Zn. Another site or form lies close, and the other methods might prefer it.", "HSE06": 1.056, "r²SCAN": 1.138, "TASK": 0.997, "LAK": 1.14}, {"member": "6.25% of the O sites (2.6×10²¹ cm⁻³)", "note": "It takes the site O 2a, beside 2 Mg and 2 Zn. Another site or form lies close, and the other methods might prefer it.", "HSE06": 1.592, "r²SCAN": 1.703, "TASK": 1.508, "LAK": 1.72}], "agreement": {"margin": 0.03, "all methods": {"on_each_member's_sign": {"agree": 3, "disagree": 0}, "on_each_pair's_order": {"agree": 3, "disagree": 0}}, "TASK against r²SCAN": {"on_each_member's_sign": {"agree": 3, "disagree": 0}, "on_each_pair's_order": {"agree": 3, "disagree": 0}, "mean_difference": -0.151, "mean_absolute_difference_as_percent_of_the_mean_size": 12.5, "mean_absolute_difference_in_changes_between_members_as_percent_of_their_mean_size": 8.5}, "LAK against r²SCAN": {"on_each_member's_sign": {"agree": 3, "disagree": 0}, "on_each_pair's_order": {"agree": 3, "disagree": 0}, "mean_difference": 0.00467, "mean_absolute_difference_as_percent_of_the_mean_size": 0.7, "mean_absolute_difference_in_changes_between_members_as_percent_of_their_mean_size": 2.4}, "HSE06 against r²SCAN": {"on_each_member's_sign": {"agree": 2, "disagree": 0}, "on_each_pair's_order": {"agree": 1, "disagree": 0}, "mean_difference": -0.0965, "mean_absolute_difference_as_percent_of_the_mean_size": 6.8, "mean_absolute_difference_in_changes_between_members_as_percent_of_their_mean_size": 5.1}}}, {"quantity": "the lattice's mean linear strain over the dopants' density, in Å³", "methods_and_checks": ["r²SCAN in VASP 6.6.1 (our patched build): the stress of an ordered supercell, relaxed at the undoped lattice, over the host's stiffness. Against measured lattices, for 17 dopants in Si, Ge, diamond, GaAs, GaSb and two oxides, the median error in the strain over the dopants' density was 0.25 Å³, or 9%, with every sign right, which passed our check. In those oxides, Nb's in SrTiO₃ was 1% too large, and Sn's in In₂O₃ 37% too small. It has no layered host."], "members": [{"member": "1.56% of the O sites (6.6×10²⁰ cm⁻³)", "note": "It takes the site O 2a, beside 2 Mg and 2 Zn. Another site or form lies close, and the other methods might prefer it.", "r²SCAN": 5.85}, {"member": "3.12% of the O sites (1.3×10²¹ cm⁻³)", "note": "It takes the site O 2a, beside 2 Mg and 2 Zn. Another site or form lies close, and the other methods might prefer it.", "r²SCAN": 5.86}, {"member": "6.25% of the O sites (2.6×10²¹ cm⁻³)", "note": "It takes the site O 2a, beside 2 Mg and 2 Zn. Another site or form lies close, and the other methods might prefer it.", "r²SCAN": 5.89}]}]}